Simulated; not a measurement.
{"formula": "ScZr3Mn8", "space_group": "Cm", "property": "relaxed structure and formation energy", "method": {"name": "r²SCAN", "program": "dft", "known_error": "On magnetic metals in our tests, it missed measured formation enthalpies by 0.08 eV per atom and volumes by 2% on average. Its competing phases and elements may have used any of our builds. Put on one zero, their energies agreed within 0.13 meV per atom in nine of ten, but about one magnetic run in fifty ended in another state."}, "notes": ["A learned potential took the relaxation's first steps, and DFT finished it. No distortion of lower symmetry was looked for, except any that an order of spins or orbitals brings, so the crystal may be unstable against one.", "The hull is built from a list of measured and predicted phases of these elements, in the same method. Most of those were relaxed by a learned potential and then loosely by DFT, which in a few left the potential's cell as it was.", "In our tests the cohesive energies of 22 transition metals missed by 0.4 eV per atom on average, and a compound carries its elements' errors in proportion.", "The states at the Fermi level are averaged over about 0.1 eV.", "A label such as Zr1 counts that element's sites, in the structure's order.", "r²SCAN can give a metal moments that are too large, or that the real one lacks, and can choose the wrong order.", "r²SCAN's large moments on Mn made several metals' volumes over 5% too large in our tests."], "structure": {"cell": {"a": 8.902, "b": 5.274, "c": 9.048, "beta": 109.49}, "sites": [["Sc", "2a", 0, 0, 0], ["Zr", "2a", 0.1223, 0, 0.3789], ["Zr", "2a", 0.4944, 0, 0.4992], ["Zr", "2a", 0.6175, 0, 0.8752], ["Mn", "2a", 0.0431, 0, 0.6897], ["Mn", "2a", 0.3087, 0, 0.9386], ["Mn", "2a", 0.5754, 0, 0.1869], ["Mn", "2a", 0.8075, 0, 0.4375], ["Mn", "4b", 0.2946, 0.2498, 0.6902], ["Mn", "4b", 0.3253, 0.2509, 0.1857]], "relaxed_in": "r²SCAN", "before_relaxation": {"source": "a calculated one from the Alexandria database", "space_group": "R3m", "cell": {"a": 5.059, "c": 23.609}, "sites": [["Sc", "3a", 0, 0, 0], ["Zr", "3a", 0, 0, 0.1254], ["Zr", "3a", 0, 0, 0.5001], ["Zr", "3a", 0, 0, 0.627], ["Mn", "3a", 0, 0, 0.3131], ["Mn", "3a", 0, 0, 0.8129], ["Mn", "9b", 0.1662, 0.8338, 0.8964], ["Mn", "9b", 0.1668, 0.8332, 0.3965]]}}, "values": {"formation_energy_eV_per_atom": -0.136, "energy_above_hull_meV_per_atom": 27, "cohesive_energy_eV_per_atom": 4.05, "band_gap_eV": 0.0, "states_at_fermi_level_per_eV_per_atom": 0.71, "unenhanced_sommerfeld_coefficient_mJ_per_K2_per_mol_of_atoms": 1.68, "density_g_per_cm3": 6.29, "volume_Å3_per_atom": 16.68, "magnetic_order": "ferrimagnetic", "kind_of_order_is_decided_in_this_method": true, "net_moment_μB_per_formula_unit": 4.7, "dimensions_of_bonding": 3, "is_polar": true, "nearest_neighbours_Å": {"Mn–Mn": 2.51, "Sc–Mn": 2.95, "Zr–Mn": 2.95}, "neighbours": {"Sc": "12 Mn at 2.95 to 3.12 Å and 4 Zr (2 at 3.18, 1 at 3.21 and 1 at 3.23 Å)", "Zr1": "12 Mn at 2.95 to 3.19 Å, 3 Zr (1 at 3.12 and 2 at 3.20 Å) and 1 Sc at 3.23 Å", "Zr2": "12 Mn at 2.96 to 3.15 Å and 4 Zr (1 at 3.12, 2 at 3.20 and 1 at 3.21 Å)", "Zr3": "12 Mn at 2.96 to 3.10 Å, 3 Sc (2 at 3.18 and 1 at 3.21 Å) and 1 Zr at 3.21 Å", "Mn1 and Mn5": "6 Mn at 2.53 to 2.68 Å, 1 Sc at 2.96 to 3.09 Å and 5 Zr at 2.96 to 3.15 Å [icosahedron]", "Mn2": "6 Mn (2 at 2.56, 2 at 2.57 and 2 at 2.67 Å), 3 Sc (1 at 2.98 and 2 at 3.09 Å) and 3 Zr (1 at 2.99 and 2 at 3.09 Å) [icosahedron]", "Mn3": "6 Mn (1 at 2.51, 4 at 2.59 and 1 at 2.67 Å), 4 Zr (1 at 2.97, 2 at 3.11 and 1 at 3.14 Å) and 2 Sc at 3.08 Å [icosahedron]", "Mn4": "6 Mn (1 at 2.51, 1 at 2.53 and 4 at 2.68 Å) and 6 Zr (2 at 3.02, 2 at 3.06 and 2 at 3.07 Å) [icosahedron]", "Mn6": "6 Mn at 2.56 to 2.68 Å, 4 Zr at 2.95 to 3.19 Å and 2 Sc at 2.95 and 3.12 Å [icosahedron]"}, "lowest_mixture_of_other_formulas": [{"formula": "ZrMn2", "space_group": "P6_3/mmc", "share_of_atoms": 0.75, "formation_energy_eV_per_atom": -0.171, "structure_is_from": "the Materials Project"}, {"formula": "ScMn2", "space_group": "Fd-3m", "share_of_atoms": 0.25, "formation_energy_eV_per_atom": -0.138, "structure_is_by_analogy": true}], "energy_above_that_mixture_meV_per_atom": 27}, "notes_on_the_results": {"notes": ["The crystal's relaxation began in space group R3m with 12 atoms in the primitive cell, and didn't keep that symmetry.", "The formation energy is relative to hcp Sc (ferromagnetic in r²SCAN, unlike the real metal; the moments lower that metal by about 40 meV per Sc atom), ω-Zr (lower in r²SCAN than its usual form) and antiferromagnetic δ-Mn (lower in r²SCAN than its usual form).", "Another structure of this formula, one from Alexandria in space group R3m, lies 5 meV per atom above the crystal, which counts as a tie, and has nearly the same volume."]}, "run_times": {"relaxation_and_ground_state": ["The learned potential PET-OMat, first guess at the structure, which DFT may not use (12 atoms): 9 s on 4 vCPUs (AMD EPYC).", "r²SCAN single point, 2 runs (12 atoms, spin-polarised): 96 s (256 k-points, light settings) and 4.0 min (64 k-points) on 4 vCPUs (AMD EPYC).", "r²SCAN single point (12 atoms, 256 k-points, spin-polarised, light settings): 2.0 min on 16 vCPUs (AMD EPYC).", "r²SCAN relaxation, 9 runs (spin-polarised): from 27 s (12 atoms, 196 k-points, 6 steps) to 2.5 min (24 atoms, 96 k-points, 5 steps) on 16 vCPUs (AMD EPYC), summing to 9.0 min.", "r²SCAN single point, 18 runs (12 atoms, 256 k-points, spin-polarised, light settings): 34 to 51 s each on 4 vCPUs (AMD EPYC), summing to 12 min.", "r²SCAN single point, 56 runs (spin-polarised): from 14 s (12 atoms, 256 k-points, light settings) to 2.3 min (24 atoms, 250 k-points) on 16 vCPUs (AMD EPYC), summing to 28 min.", "r²SCAN single point, with its SCF unconverged (12 atoms, 256 k-points, spin-polarised, light settings): 5.6 min on 4 vCPUs (AMD EPYC).", "r²SCAN single point with band energies (12 atoms, 500 k-points, bands at 315 k-points, spin-polarised): 96 s on 16 vCPUs (AMD EPYC).", "Together these used 12 vCPU-hours."]}}